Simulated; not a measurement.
{"series": "Scattering at the faces of Al3Y (D019), flat and bare", "what_changes": "the face", "about": "These values are gathered from the members' own records, and the series may have further members that aren't given here. A pair of members is compared in the methods that have both. The methods disagree on it if two put it in opposite orders, each by more than any stated margin, and it's otherwise too close to tell if one is within that margin. Signs are counted likewise. A percentage is null where the mean size is within the margin. Agreement between methods doesn't show that they're right.", "quantities": [{"quantity": "drift_lost", "methods_and_checks": ["Plane-wave PAW DFT in the DFT code gave the probabilities with which the face reflects each Bloch state at the Fermi level of a half-infinite crystal into each other one. Boltzmann's equation then gave what that costs a current along the face, with the crystal's own band velocities and one mean free path for all states. Nothing is fitted. Each face is flat, and was relaxed in r²SCAN in its smallest repeat. All methods share those structures. Faces and their endings were chosen by their geometry, and not by their energies. drift_lost is 0 for a face that keeps every electron's velocity along it, and 1 for a diffuse one, and it passes 1 where electrons are turned back. One minus it is the specularity that gives a thick film the same resistivity under Fuchs' boundary condition on this crystal's own Fermi surface. That isn't the one that the free-electron formula would fit, nor the share that keeps its wavevector. The added resistivity times the thickness is for one such face on a film that is much thicker than the mean free path, and doesn't depend on that path. Both are means over the current's directions in the face, unless one is named. A point defect's cross-section is the rise in drift_lost over the flat bare face's, times the area for each defect. The atoms are frozen. Left out are roughness on scales beyond the cell, any conduction by surface states or by a covering layer itself, collisions while an electron lingers at the face, and a thin film's own quantised bands. This method missed its lab check. The main method differed from 14 measured rises in resistivity of thin single-crystal films, of 6 elemental metals, by a factor of 1.8 on average (all too low), with a guessed roughness or cover and the other face diffuse. In the one magnet it was over fourfold too low. It differed from 12 measured effects of covering or roughening a face by a factor of 2.0 on average, and on differences between one metal's covers did hardly better than predicting none. Nearly all of those measurements are from one laboratory. No compound has a firm check. Earlier calculations of scattering at faces missed too. For adsorbates in eight small cells, a cutoff of 570 eV, a thicker slab and a denser self-consistent mesh each moved drift_lost by at most 1.5%, four times the summed k-points by at most 3% (but one bare face's by 7%), and a deeper and finer relaxation by at most 6%. Cells 1.5 times as wide moved it by at most 3% for four rough faces and by +13% for an oxidised one, and raised four lone adsorbates' cross-sections by 0 to 23%. A smearing of 0.2 eV can itself change a face's reflections. Quantum wave packets, in tight-binding models fitted to DFT, were run on wide unrelaxed films 4 to 10 nm thick, with a lifetime of 15 fs. Their rise over the bulk's resistivity was the following multiple of this model's for the same finite film: 1.07 to 1.4 for rough Cu(111) and Cu(100), 1.4 to 1.6 for rough Rh(111), 1.6 to 2.4 for rough Mo(100), 0.8 to 0.9 for flat Cu(111), 1.2 to 1.3 for flat Rh(111), and 1.6 to 1.9 for flat Mo(100). On flat Cu(100) they gave a rise of 2 to 4%, where this model gives under 0.5%."], "members": [{"member": "Al3Y(10-10), ending in Y that lies 0.24 Å above the next layer, of Al", "r²SCAN": 0.177, "PBEsol": 0.166, "LAK": 0.177}, {"member": "Al3Y(0001)", "r²SCAN": 0.32, "PBEsol": 0.33, "LAK": 0.31}], "agreement": {"margin": 0.02, "all methods": {"on_each_member's_sign": {"agree": 2, "disagree": 0}, "on_each_pair's_order": {"agree": 1, "disagree": 0}}, "PBEsol against r²SCAN": {"on_each_member's_sign": {"agree": 2, "disagree": 0}, "on_each_pair's_order": {"agree": 1, "disagree": 0}, "mean_difference": -0.0005, "mean_absolute_difference_as_percent_of_the_mean_size": 4.2, "mean_absolute_difference_in_changes_between_members_as_percent_of_their_mean_size": 14.7}, "LAK against r²SCAN": {"on_each_member's_sign": {"agree": 2, "disagree": 0}, "on_each_pair's_order": {"agree": 1, "disagree": 0}, "mean_difference": -0.005, "mean_absolute_difference_as_percent_of_the_mean_size": 2.0, "mean_absolute_difference_in_changes_between_members_as_percent_of_their_mean_size": 7.0}}}, {"quantity": "one face's added resistivity times the film's thickness, in µΩ cm nm", "methods_and_checks": ["Plane-wave PAW DFT in the DFT code gave the probabilities with which the face reflects each Bloch state at the Fermi level of a half-infinite crystal into each other one. Boltzmann's equation then gave what that costs a current along the face, with the crystal's own band velocities and one mean free path for all states. Nothing is fitted. Each face is flat, and was relaxed in r²SCAN in its smallest repeat. All methods share those structures. Faces and their endings were chosen by their geometry, and not by their energies. drift_lost is 0 for a face that keeps every electron's velocity along it, and 1 for a diffuse one, and it passes 1 where electrons are turned back. One minus it is the specularity that gives a thick film the same resistivity under Fuchs' boundary condition on this crystal's own Fermi surface. That isn't the one that the free-electron formula would fit, nor the share that keeps its wavevector. The added resistivity times the thickness is for one such face on a film that is much thicker than the mean free path, and doesn't depend on that path. Both are means over the current's directions in the face, unless one is named. A point defect's cross-section is the rise in drift_lost over the flat bare face's, times the area for each defect. The atoms are frozen. Left out are roughness on scales beyond the cell, any conduction by surface states or by a covering layer itself, collisions while an electron lingers at the face, and a thin film's own quantised bands. This method missed its lab check. The main method differed from 14 measured rises in resistivity of thin single-crystal films, of 6 elemental metals, by a factor of 1.8 on average (all too low), with a guessed roughness or cover and the other face diffuse. In the one magnet it was over fourfold too low. It differed from 12 measured effects of covering or roughening a face by a factor of 2.0 on average, and on differences between one metal's covers did hardly better than predicting none. Nearly all of those measurements are from one laboratory. No compound has a firm check. Earlier calculations of scattering at faces missed too. For adsorbates in eight small cells, a cutoff of 570 eV, a thicker slab and a denser self-consistent mesh each moved drift_lost by at most 1.5%, four times the summed k-points by at most 3% (but one bare face's by 7%), and a deeper and finer relaxation by at most 6%. Cells 1.5 times as wide moved it by at most 3% for four rough faces and by +13% for an oxidised one, and raised four lone adsorbates' cross-sections by 0 to 23%. A smearing of 0.2 eV can itself change a face's reflections. Quantum wave packets, in tight-binding models fitted to DFT, were run on wide unrelaxed films 4 to 10 nm thick, with a lifetime of 15 fs. Their rise over the bulk's resistivity was the following multiple of this model's for the same finite film: 1.07 to 1.4 for rough Cu(111) and Cu(100), 1.4 to 1.6 for rough Rh(111), 1.6 to 2.4 for rough Mo(100), 0.8 to 0.9 for flat Cu(111), 1.2 to 1.3 for flat Rh(111), and 1.6 to 1.9 for flat Mo(100). On flat Cu(100) they gave a rise of 2 to 4%, where this model gives under 0.5%."], "members": [{"member": "Al3Y(10-10), ending in Y that lies 0.24 Å above the next layer, of Al", "r²SCAN": 5.03, "PBEsol": 4.76, "LAK": 4.96}, {"member": "Al3Y(0001)", "r²SCAN": 19.18, "PBEsol": 20.12, "LAK": 17.77}], "agreement": {"margin": 0.3, "all methods": {"on_each_member's_sign": {"agree": 2, "disagree": 0}, "on_each_pair's_order": {"agree": 1, "disagree": 0}}, "PBEsol against r²SCAN": {"on_each_member's_sign": {"agree": 2, "disagree": 0}, "on_each_pair's_order": {"agree": 1, "disagree": 0}, "mean_difference": 0.335, "mean_absolute_difference_as_percent_of_the_mean_size": 5.0, "mean_absolute_difference_in_changes_between_members_as_percent_of_their_mean_size": 8.6}, "LAK against r²SCAN": {"on_each_member's_sign": {"agree": 2, "disagree": 0}, "on_each_pair's_order": {"agree": 1, "disagree": 0}, "mean_difference": -0.74, "mean_absolute_difference_as_percent_of_the_mean_size": 6.1, "mean_absolute_difference_in_changes_between_members_as_percent_of_their_mean_size": 9.5}}}]}